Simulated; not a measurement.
{"material": "amorphous SiO₂/largely crystalline HfO₂ with an oxide layer of Nb, at 10.9×10¹⁴ cations/cm²", "family": "thinner and thicker dipole layers between amorphous silica and largely crystalline hafnia", "design": {"dopant": "Nb", "codopant": null, "share": 50, "cations": 12}, "added_cations_1e14_per_cm2": {"Nb": 10.88}, "method": "Learned potentials made this structure. NEP89 quenched the two films, and PET-MAD relaxed them, and then, with every mass set to 25 u, melted the middle of the stack at 5000 K, held it at 3200 K for 4.5 ps, cooled it to 1400 K in 9 ps and then to 100 K, and relaxed it. r²SCAN at 500 eV (PAW, Γ point, dipole correction) then relaxed it for up to 12 steps, towards 0.12 eV/Å. Atoms tagged 0 stayed where the potentials put them, and those tagged 2 moved as one body. The undoped stacks' and crystalline oxides' values were calculated beforehand in the DFT code, with the same PAW files. A threshold shift is the vacuum step of a blank, which is the same stack with a layer of HfO₂, less this stack's. The blank's layer has as many cations as this one. What HSE06 adds to the blank is taken from a blank with eight. No cell was tested for whether bonds still join the silica to the hafnia.", "check_against_measurements": "At this dose the method failed its check. With La, Al and Y, mean shifts from the blank were 0.37 V off, where predicting no shift gives 0.29, though the three came out in the measured order. From the stack with no layer, which wasn't the check's zero, they were 0.20 V off. The measured values were interpolated or scaled from other doses, and the other elements and quantities are unchecked at this one. No measured shift was compared for Nb.", "limits": "There is no silicon channel, gate metal or fixed charge, and the layer was put at the interface by hand. The potentials have no explicit long-range electrostatics. PET-MAD's energies favour large dipoles more than r²SCAN's do, so it probably exaggerates differences between layers. The slab's free faces can set its gap. The melt's height is fixed by an assumed volume for each oxide, which the added thickness mostly repeats.", "note": "This is one small glass. Its step scatters from glass to glass by 0.6 to 1.2 V, depending on the layer, so only the mean of many is a prediction. A state's shares are as the DFT code divides it among the atoms, and another division would give other shares.", "zero_of_the_shifts": "The blank only adds HfO₂ to HfO₂, which should shift nothing, yet its vacuum step lies 0.41 ± 0.05 V from that of the stack with no layer, for an unknown cause. So the zero of these shifts is unsure by about that much, and those from the blank were mostly more negative than the measured ones.", "threshold_shift_of_all_cells_V": {"mean": -0.447, "standard_error": 0.063, "cells": 127, "mean_from_the_stack_with_no_layer": -0.03}, "r2SCAN": {"vacuum_step_hafnia_less_silica_eV": -1.326, "slab_gap_eV": 3.131, "highest_filled_state_shares": {"O": 0.94, "Si": 0.0, "Hf": 0.04, "Nb": 0.01}, "lowest_empty_state_shares": {"O": 0.31, "Si": 0.0, "Hf": 0.04, "Nb": 0.65}, "threshold_shift_V": -0.083, "largest_force_left_eV_per_angstrom": 0.093, "dopants": {"Nb": {"effective_coordination_number": 4.88, "oxygen_bond_angstrom": 1.936, "share_of_its_oxygens_on_Si": 0.17, "share_of_its_oxygens_on_Hf": 0.6}}, "Si_O_Si_bridges": 43, "oxygens_on_one_Si": 10, "O_O_bonds": 0}, "structure_from_the_learned_potentials": {"cell_angstrom": [10.5, 10.5, 32.0], "elements": "O O Si O O O O O O O Si O O O Si Si O O Si Si O O Si Si O O Si O Si Si O Si Si Si Si Si O Si Si O Si O Si O O O O O Si O O O O O O Si O O O O O O O Si O O Si O O O O O Hf O O Hf O O O O O Hf Hf Hf O Hf O O O O Hf O O O Hf O O Hf Hf O O O O O O O Hf O O O Hf Hf Hf O O O O O O O O Hf O O O Hf Hf Hf O Hf O Hf O O Hf O O O O Hf Hf Hf O O O Nb O O O Nb O Nb O Nb O O O O O O O Nb Nb O Nb O O Nb O O O O O O O Nb Nb O O Nb O O O Nb O O", "tags": "010111010010110100001001011111000111000000000101000011110111110111111000211212212211112222212211112211211212211121122121221121121222211211221221111111111111111111111111111111111111111111", "positions_angstrom": [[8.918, 8.432, 8.668], [1.931, 8.596, 12.246], [9.775, 1.052, 7.434], [8.128, 10.214, 10.423], [1.537, 6.391, 11.128], [5.776, 0.481, 11.357], [4.837, 8.443, 8.266], [8.157, 7.788, 13.489], [6.283, 1.078, 8.882], [0.777, 1.049, 6.847], [8.985, 0.402, 15.632], [5.702, 6.305, 5.837], [0.988, 10.411, 10.858], [4.893, 6.611, 10.248], [7.134, 6.383, 6.71], [0.735, 7.552, 11.892], [3.78, 4.45, 5.582], [2.109, 9.531, 5.722], [1.842, 8.138, 6.563], [5.511, 2.351, 8.236], [10.227, 1.414, 16.147], [2.535, 3.349, 7.536], [4.111, 5.93, 6.233], [7.938, 3.848, 10.717], [6.579, 3.515, 8.013], [10.121, 3.011, 13.984], [0.492, 1.292, 10.229], [1.61, 9.896, 17.072], [0.086, 2.946, 15.539], [8.643, 8.669, 10.255], [4.159, 5.885, 7.857], [8.142, 3.76, 7.735], [2.794, 3.078, 9.105], [10.345, 3.429, 12.425], [2.304, 4.994, 11.384], [6.854, 7.825, 12.542], [8.94, 2.442, 7.135], [2.239, 0.499, 6.42], [9.228, 8.556, 7.077], [8.087, 7.658, 6.308], [5.133, 6.892, 8.7], [8.111, 5.044, 6.71], [3.501, 2.99, 6.272], [4.367, 2.756, 9.305], [4.866, 2.257, 6.762], [10.397, 2.143, 11.446], [2.849, 6.98, 5.914], [5.524, 1.822, 13.679], [3.508, 9.333, 8.595], [3.264, 0.193, 7.701], [6.653, 6.576, 8.252], [2.259, 8.384, 8.132], [7.411, 7.875, 10.992], [6.504, 4.609, 10.967], [1.707, 3.088, 15.577], [2.395, 9.881, 11.404], [0.204, 7.961, 6.62], [2.381, 4.391, 9.903], [7.615, 2.266, 10.822], [5.919, 6.51, 12.653], [3.205, 0.359, 12.406], [4.132, 10.256, 14.978], [8.663, 4.085, 9.246], [6.979, 0.86, 10.355], [3.414, 9.592, 10.173], [9.051, 4.26, 11.852], [5.305, 5.609, 11.462], [1.842, 1.91, 9.621], [0.022, 2.109, 21.101], [9.102, 10.183, 6.825], [2.8, 1.732, 5.489], [9.939, 0.973, 9.054], [10.349, 8.049, 26.084], [9.64, 5.886, 18.274], [1.466, 5.308, 22.795], [6.849, 2.801, 26.087], [8.544, 7.874, 22.921], [1.602, 4.094, 26.458], [3.349, 1.326, 24.697], [8.628, 10.203, 17.045], [10.347, 9.3, 24.501], [3.349, 2.8, 26.085], [7.981, 5.166, 16.587], [10.337, 3.807, 22.417], [8.698, 2.57, 22.734], [6.49, 2.744, 15.259], [8.599, 1.655, 26.511], [3.349, 6.577, 24.699], [6.85, 6.576, 24.698], [8.597, 9.344, 26.459], [8.599, 5.464, 24.986], [10.234, 9.977, 21.222], [10.35, 6.578, 24.695], [1.598, 1.653, 26.509], [3.347, 9.076, 22.378], [3.439, 10.393, 20.844], [5.119, 5.173, 22.87], [8.33, 6.82, 19.675], [3.349, 8.05, 26.086], [5.099, 1.654, 26.51], [1.724, 2.72, 22.652], [7.758, 8.362, 18.775], [10.348, 1.327, 24.698], [3.243, 5.154, 20.942], [5.155, 10.41, 22.796], [5.1, 6.904, 26.511], [7.146, 10.211, 18.578], [6.848, 9.299, 24.502], [10.348, 4.051, 24.504], [5.915, 1.52, 19.051], [3.467, 3.787, 22.39], [5.16, 1.142, 21.107], [6.85, 8.049, 26.086], [10.164, 7.211, 20.959], [5.036, 7.898, 22.579], [5.095, 4.095, 26.459], [8.596, 4.096, 26.461], [8.93, 0.66, 19.246], [6.849, 1.327, 24.699], [1.817, 0.092, 22.802], [8.601, 6.903, 26.511], [5.099, 0.214, 24.986], [6.79, 10.148, 20.72], [0.377, 4.735, 20.576], [3.349, 4.05, 24.501], [4.998, 6.398, 21.127], [6.979, 3.794, 22.433], [1.598, 0.214, 24.983], [7.182, 5.432, 18.53], [5.099, 5.464, 24.986], [5.098, 9.344, 26.459], [8.598, 0.215, 24.986], [6.849, 4.049, 24.503], [9.68, 9.725, 14.743], [8.769, 1.07, 21.313], [1.597, 9.344, 26.457], [8.424, 10.368, 22.884], [8.633, 5.042, 22.745], [3.349, 9.298, 24.502], [10.349, 2.8, 26.087], [6.826, 8.877, 22.413], [1.598, 5.464, 24.986], [1.598, 6.904, 26.511], [5.154, 2.607, 22.545], [5.468, 9.929, 17.47], [3.762, 10.112, 16.746], [0.205, 7.016, 13.333], [0.047, 8.774, 18.632], [7.084, 2.288, 20.941], [10.398, 4.243, 18.772], [4.905, 3.933, 18.462], [1.602, 6.465, 21.087], [7.124, 3.166, 17.191], [10.138, 8.649, 22.472], [1.233, 0.772, 19.38], [3.192, 7.582, 20.973], [8.806, 3.388, 19.223], [7.492, 4.294, 14.835], [4.943, 6.876, 19.142], [3.176, 5.23, 17.052], [1.631, 6.662, 19.072], [1.812, 1.257, 21.261], [6.694, 3.331, 19.117], [5.967, 9.073, 13.1], [4.899, 5.727, 17.723], [1.452, 3.378, 18.224], [3.366, 8.17, 17.154], [9.63, 7.818, 14.677], [6.935, 7.204, 21.088], [6.038, 6.003, 16.334], [4.57, 3.225, 15.793], [3.852, 5.009, 11.946], [6.257, 4.581, 20.663], [7.769, 1.191, 15.02], [3.361, 2.327, 20.821], [3.076, 3.264, 16.876], [1.542, 7.872, 17.574], [3.371, 1.385, 17.352], [10.001, 8.184, 11.037], [4.982, 0.22, 13.065], [1.47, 7.945, 22.574], [8.665, 6.908, 15.906], [9.836, 3.999, 16.52], [0.049, 0.038, 18.211], [1.303, 4.15, 12.35], [0.706, 7.412, 16.036]]}, "structure_after_r2SCAN": {"cell_angstrom": [10.5, 10.5, 32.0], "elements": "O O Si O O O O O O O Si O O O Si Si O O Si Si O O Si Si O O Si O Si Si O Si Si Si Si Si O Si Si O Si O Si O O O O O Si O O O O O O Si O O O O O O O Si O O Si O O O O O Hf O O Hf O O O O O Hf Hf Hf O Hf O O O O Hf O O O Hf O O Hf Hf O O O O O O O Hf O O O Hf Hf Hf O O O O O O O O Hf O O O Hf Hf Hf O Hf O Hf O O Hf O O O O Hf Hf Hf O O O Nb O O O Nb O Nb O Nb O O O O O O O Nb Nb O Nb O O Nb O O O O O O O Nb Nb O O Nb O O O Nb O O", "tags": "010111010010110100001001011111000111000000000101000011110111110111111000211212212211112222212211112211211212211121122121221121121222211211221221111111111111111111111111111111111111111111", "positions_angstrom": [[8.918, 8.432, 8.668], [1.907, 8.609, 12.255], [9.775, 1.052, 7.434], [8.142, 10.225, 10.419], [1.585, 6.427, 11.066], [5.759, 0.456, 11.307], [4.837, 8.443, 8.266], [8.175, 7.853, 13.47], [6.283, 1.078, 8.882], [0.777, 1.049, 6.847], [9.083, 0.385, 15.551], [5.702, 6.305, 5.837], [0.972, 10.417, 10.855], [4.907, 6.623, 10.251], [7.134, 6.383, 6.71], [0.745, 7.547, 11.849], [3.78, 4.45, 5.582], [2.109, 9.531, 5.722], [1.842, 8.138, 6.563], [5.511, 2.351, 8.236], [10.294, 1.42, 16.08], [2.535, 3.349, 7.536], [4.111, 5.93, 6.233], [7.941, 3.848, 10.715], [6.579, 3.515, 8.013], [10.182, 3.031, 13.955], [0.496, 1.3, 10.221], [1.659, 9.899, 16.996], [0.183, 2.945, 15.494], [8.645, 8.677, 10.25], [4.159, 5.885, 7.857], [8.142, 3.76, 7.735], [2.794, 3.078, 9.105], [10.368, 3.46, 12.399], [2.329, 5.024, 11.357], [6.864, 7.843, 12.534], [8.94, 2.442, 7.135], [2.239, 0.499, 6.42], [9.228, 8.556, 7.077], [8.087, 7.658, 6.308], [5.133, 6.892, 8.7], [8.111, 5.044, 6.71], [3.501, 2.99, 6.272], [4.367, 2.756, 9.305], [4.866, 2.257, 6.762], [10.418, 2.171, 11.428], [2.849, 6.98, 5.914], [5.579, 1.825, 13.592], [3.508, 9.333, 8.595], [3.264, 0.193, 7.701], [6.653, 6.576, 8.252], [2.259, 8.384, 8.132], [7.413, 7.885, 10.98], [6.51, 4.609, 10.955], [1.8, 3.075, 15.537], [2.377, 9.886, 11.4], [0.204, 7.961, 6.62], [2.388, 4.396, 9.889], [7.614, 2.266, 10.831], [5.957, 6.504, 12.652], [3.19, 0.376, 12.384], [4.172, 10.286, 14.919], [8.663, 4.085, 9.246], [6.983, 0.86, 10.349], [3.393, 9.576, 10.174], [9.057, 4.271, 11.842], [5.326, 5.619, 11.46], [1.853, 1.902, 9.614], [0.085, 2.125, 21.007], [9.102, 10.183, 6.825], [2.8, 1.732, 5.489], [9.939, 0.973, 9.054], [10.419, 8.055, 25.98], [9.705, 5.908, 18.206], [1.549, 5.311, 22.697], [6.918, 2.807, 25.982], [8.614, 7.88, 22.832], [1.671, 4.1, 26.354], [3.418, 1.332, 24.593], [8.725, 10.168, 16.957], [10.417, 9.306, 24.396], [3.418, 2.805, 25.98], [8.033, 5.139, 16.477], [10.401, 3.809, 22.317], [8.763, 2.571, 22.639], [6.569, 2.708, 15.167], [8.669, 1.661, 26.407], [3.418, 6.582, 24.595], [6.92, 6.582, 24.594], [8.667, 9.35, 26.354], [8.669, 5.469, 24.882], [10.274, 9.979, 21.073], [10.419, 6.584, 24.591], [1.667, 1.659, 26.405], [3.406, 9.085, 22.275], [3.51, 10.407, 20.749], [5.19, 5.178, 22.76], [8.386, 6.803, 19.6], [3.419, 8.056, 25.982], [5.168, 1.659, 26.406], [1.793, 2.724, 22.558], [7.841, 8.358, 18.704], [10.418, 1.333, 24.594], [3.312, 5.17, 20.84], [5.228, 10.419, 22.691], [5.169, 6.909, 26.406], [7.23, 10.201, 18.486], [6.918, 9.305, 24.398], [10.418, 4.056, 24.4], [5.984, 1.54, 18.958], [3.532, 3.806, 22.282], [5.223, 1.156, 21.004], [6.92, 8.054, 25.981], [10.214, 7.223, 20.867], [5.097, 7.911, 22.486], [5.164, 4.1, 26.355], [8.665, 4.102, 26.356], [8.986, 0.697, 19.134], [6.919, 1.332, 24.595], [1.853, 0.086, 22.688], [8.671, 6.909, 26.407], [5.168, 0.219, 24.882], [6.866, 10.164, 20.617], [0.436, 4.75, 20.498], [3.418, 4.056, 24.396], [5.057, 6.424, 21.033], [7.048, 3.81, 22.33], [1.667, 0.22, 24.879], [7.222, 5.424, 18.411], [5.168, 5.47, 24.882], [5.168, 9.35, 26.355], [8.667, 0.221, 24.881], [6.918, 4.054, 24.398], [9.8, 9.724, 14.658], [8.834, 1.087, 21.205], [1.666, 9.35, 26.352], [8.517, 10.363, 22.776], [8.702, 5.053, 22.633], [3.418, 9.304, 24.397], [10.418, 2.806, 25.982], [6.888, 8.889, 22.311], [1.668, 5.47, 24.882], [1.667, 6.909, 26.407], [5.224, 2.617, 22.433], [5.56, 9.971, 17.359], [3.831, 10.131, 16.691], [0.2, 6.94, 13.257], [0.127, 8.755, 18.563], [7.157, 2.314, 20.839], [10.475, 4.267, 18.678], [4.97, 3.941, 18.355], [1.65, 6.484, 20.995], [7.198, 3.152, 17.095], [10.183, 8.686, 22.369], [1.31, 0.79, 19.303], [3.252, 7.607, 20.872], [8.865, 3.421, 19.14], [7.558, 4.263, 14.738], [5.028, 6.9, 19.052], [3.261, 5.251, 16.956], [1.686, 6.647, 18.997], [1.884, 1.277, 21.164], [6.78, 3.342, 19.025], [5.941, 9.07, 13.064], [4.988, 5.752, 17.63], [1.543, 3.422, 18.163], [3.446, 8.208, 17.145], [9.695, 7.813, 14.604], [7.0, 7.232, 21.0], [6.113, 6.018, 16.231], [4.66, 3.217, 15.73], [3.868, 5.022, 11.934], [6.345, 4.613, 20.561], [7.849, 1.152, 14.938], [3.424, 2.348, 20.719], [3.188, 3.277, 16.83], [1.609, 7.867, 17.494], [3.44, 1.389, 17.326], [10.008, 8.186, 11.015], [4.975, 0.229, 13.02], [1.516, 7.95, 22.467], [8.768, 6.874, 15.831], [9.931, 4.006, 16.472], [0.124, 0.026, 18.151], [1.311, 4.202, 12.319], [0.802, 7.436, 15.933]]}, "run_times": ["melt and quench of 2 cells with the learned potential PET-MAD, 64 runs (186 atoms): 3,165 to 6,610 s each on 4 vCPUs (AMD EPYC, Intel Xeon).", "r²SCAN relaxation, 128 runs (186 atoms): 113 to 1,153 s each on 16 vCPUs (AMD EPYC, Intel Xeon).", "HSE06 single point, 4 runs (186 atoms): 591 to 1,228 s each on 16 vCPUs (AMD EPYC, Intel Xeon)."]}